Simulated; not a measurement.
{"formula": "Hf6Co2Pt", "space_group": "Immm", "property": "plasma frequency and Fermi velocity", "method": {"name": "r²SCAN", "program": "The DFT code and BoltzTraP2 26.3.1", "known_error": "In our tests on 28 metals, its plasma frequencies missed the measured ones by 13% in the median and were mostly too high, most of all in the magnets Fe and FeSn, at 1.7 and 2.6 times the measured."}, "notes": ["BoltzTraP2 interpolated the bands from 729 irreducible k-points. The sums over the Fermi surface are at 300 K, without spin–orbit coupling. The plasma frequency is Drude's, unscreened. All electrons are taken to have one mean free path λ, which isn't calculated. Correlations that make electrons heavier are left out.", "The remaining notes are on the crystal's structure and ground state.", "r²SCAN puts the magnetic metals Cr, Fe and Co too low in energy beside many of their compounds, so one that has been made can seem unstable, most of all where that element is among its competing phases."], "structure": {"cell": {"a": 8.318, "b": 8.468, "c": 9.501}, "sites": [["Hf", "8l", 0, 0.3031, 0.2318], ["Hf", "8m", 0.1942, 0, 0.1681], ["Hf", "8n", 0.3017, 0.3129, 0], ["Co", "4g", 0, 0.1597, 0], ["Co", "4i", 0, 0, 0.3678], ["Pt", "2b", 0, 0.5, 0.5], ["Pt", "2d", 0.5, 0, 0.5]], "relaxed_in": "r²SCAN", "starting_structure": "a calculated one from the Alexandria database"}, "values": {"plasma_frequency_eV": 1.69, "rms_fermi_velocity_1e5_m_per_s": 1.85, "resistivity_times_mean_free_path_1e-16_ohm_m2": 34.9, "lowest_plasma_frequency_eV": 1.62, "highest_plasma_frequency_eV": 1.77, "resistivity_times_mean_free_path_along_best_axis_1e-16_ohm_m2": 31.5, "resistivity_times_mean_free_path_along_worst_axis_1e-16_ohm_m2": 39.5}, "ground_state": {"method": "r²SCAN", "program": "dft", "energy_above_hull_meV_per_atom": 55, "magnetic_order": "none"}, "notes_on_the_results": {"notes": ["The plasma frequency is 1.77 eV along c, 1.68 along b and 1.62 along a, with a root mean square of 1.69. On their own k-mesh, these sums have 0.59 states per eV and atom at the Fermi level.", "The resistivity times λ is 31.5 × 10⁻¹⁶ Ω m² along c, 34.7 along b and 39.5 along a, with a harmonic mean of 34.9."]}, "run_times": {"this_property": ["r²SCAN single point with band energies, 7 runs (18 atoms, 5×5×5 k-mesh): from 28 s (bands at 46 k-points) to 3.8 min (bands at 729 k-points) on 16 vCPUs, summing to 9.6 min.", "BoltzTraP2, band interpolation and Boltzmann transport, 4 runs (18 atoms, 11 bands): from 5 s (46 irreducible k-points) to 7 s (280 irreducible k-points) on 4 vCPUs, summing to 23 s.", "Together these used 2.6 vCPU-hours."]}}